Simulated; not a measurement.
{"formula": "SrCuAlGe2", "space_group": "I-4m2", "property": "Bader charges", "method": {"name": "r²SCAN, with Bader's analysis of the density", "program": "our DFT code", "known_error": "In our tests on over 100 crystals, our DFT code's and VASP's mean charges of an element differed by 0.01 e in the median, and by about 0.3 e at most, in perchlorates, where our DFT code's match a calculation with all the electrons."}, "notes": ["A Bader charge is not an oxidation state: in a salt it's usually smaller, and in an alloy it also counts how the atoms share the space.", "Our own script averages the atoms' charges, and gives any maximum of the density on a bond between two like atoms of a non-metal or metalloid to those atoms.", "Electrons between the atoms, as in an electride, count as an atom's unless the density has a maximum there."], "values": {"mean_charges_e": {"Sr": 1.36, "Cu": -0.17, "Al": 1.66, "Ge": -1.43}, "mean_basin_volumes_Å3": {"Sr": 18.4, "Cu": 16.3, "Al": 9.2, "Ge": 27.1}}, "structure": {"cell": {"a": 4.265, "c": 10.797}, "sites": [["Sr", "2a", 0, 0, 0], ["Cu", "2c", 0, 0.5, 0.25], ["Al", "2d", 0, 0.5, 0.75], ["Ge", "4e", 0, 0, 0.3789]], "relaxed_in": "r²SCAN", "starting_structure": "a calculated one from the Alexandria database"}, "ground_state": {"method": "r²SCAN", "program": "our DFT code", "energy_above_hull_meV_per_atom": 60, "magnetic_order": "none"}, "run_times": {"this_property": ["Our DFT code, r²SCAN single point with Bader charges (5 atoms, 864 k-points): 15 s on 4 vCPUs (AMD EPYC)."]}}